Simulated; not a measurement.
{"formula": "LaCuAsP", "space_group": "I4/mmm", "property": "plasma frequency and Fermi velocity", "method": {"name": "r²SCAN", "program": "The DFT code and BoltzTraP2 26.3.1", "known_error": "In our tests on 28 metals, its plasma frequencies missed the measured ones by 13% in the median and were mostly too high, most of all in the magnets Fe and FeSn, at 1.7 and 2.6 times the measured."}, "notes": ["BoltzTraP2 interpolated the bands from 2044 irreducible k-points. The sums over the Fermi surface are at 300 K, without spin–orbit coupling. The plasma frequency is Drude's, unscreened. All electrons are taken to have one mean free path λ, which isn't calculated. Correlations that make electrons heavier are left out."], "values": {"plasma_frequency_eV": 4.98, "rms_fermi_velocity_1e5_m_per_s": 10.2, "resistivity_times_mean_free_path_1e-16_ohm_m2": 22.9, "lowest_plasma_frequency_eV": 0.89, "highest_plasma_frequency_eV": 6.07, "resistivity_times_mean_free_path_along_best_axis_1e-16_ohm_m2": 15.6, "resistivity_times_mean_free_path_along_worst_axis_1e-16_ohm_m2": 406}, "structure": {"cell": {"a": 3.925, "c": 20.58}, "sites": [["La", "4e", 0, 0, 0.1216], ["Cu", "4d", 0, 0.5, 0.25], ["As", "4c", 0, 0.5, 0], ["P", "4e", 0, 0, 0.3173]], "relaxed_in": "r²SCAN", "starting_structure": "a calculated one, made by putting other elements into a structure from the Materials Project or the Crystallography Open Database and relaxing it with the learned potential PET-OMat"}, "ground_state": {"method": "r²SCAN", "program": "dft", "energy_above_hull_meV_per_atom": 0, "magnetic_order": "none"}, "notes_on_the_results": {"notes": ["The plasma frequency is 6.07 eV in the ab plane and 0.89 along c, with a root mean square of 4.98. On their own k-mesh, these sums have 0.18 states per eV and atom at the Fermi level.", "The resistivity times λ is 15.6 × 10⁻¹⁶ Ω m² in the ab plane and 406 along c, with a harmonic mean of 22.9."]}, "run_times": {"this_property": ["r²SCAN single point with band energies (8 atoms, 288 k-points, bands at 65 k-points): 17 s on 4 vCPUs (AMD EPYC).", "r²SCAN single point with band energies, 9 runs (8 atoms, 288 k-points): from 11 s (bands at 157 k-points) to 29 s (bands at 1,022 k-points) on 16 vCPUs (AMD EPYC), summing to 2.9 min.", "BoltzTraP2, band interpolation and Boltzmann transport, 5 runs (8 atoms, 4 bands): from 8 s (65 irreducible k-points) to 42 s (2,044 irreducible k-points) on 4 vCPUs (AMD EPYC), summing to 81 s.", "Together these used 52 vCPU-minutes."]}}